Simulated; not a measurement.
{"formula": "Mg3Rh5P2", "space_group": "P4/mbm", "property": "optical response and colour of a metal", "method": {"name": "r²SCAN", "program": "dft", "known_error": "In our tests on 21 metals, its reflectance near 633 nm missed the measured one by 4 percentage points in the median, but by 19 to 28 in copper, TiN and AuAl₂, and in an earlier test by 38 in VN."}, "notes": ["The spectrum is that of independent particles, without local fields or spin–orbit coupling. The free electrons' damping isn't calculated, but taken as 0.1 eV. The transitions between bands are smeared by 0.1 eV, and their lifetimes, which would smooth peaks and dips, are left out.", "A reflectance is a flat surface's at normal incidence, and the colour is that of its mirror reflection in daylight. They and ε are means over polarisations. The film is free-standing and has that mean ε, and the sunlight is AM1.5G. The sphere is far smaller than the wavelength, and a value for a range is a mean over photon energy.", "The lowest plasmon is taken as the first energy at which ε₁ rises through zero with an ε₂ under 2, or under 5 if that zero is sharp. The strongest peak of energy loss can lie far higher. Over 8 eV ε₁ often grazes zero, so the plasmon can be many eV wide, and another zero could have counted. Its energy hasn't been tested against measurement."], "structure": {"cell": {"a": 9.486, "c": 3.281}, "sites": [["Mg", "2a", 0, 0, 0], ["Mg", "4g", 0.1728, 0.6728, 0], ["Rh", "2c", 0, 0.5, 0.5], ["Rh", "8j", 0.0729, 0.2151, 0.5], ["P", "4g", 0.3714, 0.8714, 0]], "relaxed_in": "r²SCAN", "starting_structure": "a calculated one from the Alexandria database"}, "values": {"unscreened_plasma_energy_of_free_electrons_eV": 3.81, "least_unscreened_plasma_energy_over_polarisations_eV": 2.12, "polarisation_of_plasmon_and_onset": "along c", "lowest_plasmon_eV": 19.41, "interband_onset_eV": null, "reflectance_percent": {"450 nm": 45, "550 nm": 53, "633 nm": 57, "650 nm": 57}, "permittivity_at_633_nm": {"ε1": -3.5, "ε2": 15}, "interband_ε2": {"0.5 eV": 49, "0.75 eV": 34, "1 eV": 34, "1.25 eV": 27, "1.5 eV": 21, "2 eV": 14, "3 eV": 8.7, "5 eV": 7.9}, "plasmonic_quality_−ε1/ε2_at_633_nm": 0.24, "colour_CIELAB": {"L*": 78, "a*": 0, "b*": 8, "C*": 8}, "sunlight_absorbed_by_an_opaque_piece_percent": 43, "daylight_through_a_10_nm_film_percent": 33, "width_of_hyperbolic_range_eV": 0.0, "absorption_of_a_small_sphere_in_water_um2_per_um3": {"400 to 700 nm": 21, "700 to 1350 nm": 5.2}, "mean_interband_ε2_from_800_to_2500_nm": 32}, "ground_state": {"method": "r²SCAN", "program": "dft", "energy_above_hull_meV_per_atom": 0, "magnetic_order": "none"}, "notes_on_the_results": {"notes": ["The free electrons' plasma energy is 3.81 eV (2.1 across c and 5.9 along c). The plasmon is given for light polarised along c, where the crystal conducts best. That polarisation's ε₁ first rises through zero at 3.10 eV, but with an ε₂ of 7.0 that is too damped to count as a plasmon. The lowest zero that is sharp, or has little loss, is the plasmon at 19.41 eV.", "For light polarised along c, the ε₂ of the transitions between bands is already over 1 at 0.3 eV, the lowest energy that is looked at, so no onset is given. A clear window, in which it stays under 1 just above the plasmon, is looked for only where the plasmon lies under 5 eV.", "At 633 nm, by axis, ε is 2.0 + 16i across c and −15 + 12i along c. Depending on the polarisation, it reflects 48% across c and 74% along c, a contrast of 26 points.", "The absorption of a small sphere of it in water has no strong, clear peak between 0.5 and 5 eV, but rises to 56 μm² per μm³ by 5 eV. The sphere's plasmon needs ε₁ near −3.5 and a small ε₂.", "From 0.50 eV to 3.09 eV, ε₁ is negative for one polarisation and positive for another, and that is the widest of several such stretches. But to count as hyperbolic it has to be larger in size than ε₂ in both, and no such range is 0.05 eV wide. Within that stretch it comes nearest at 0.72 eV, where ε is 7.5 + 38i across c and −55 + 38i along c."]}, "run_times": {"this_property": ["r²SCAN single point with independent-particle optics (20 atoms, 224 k-points, 112-point k-mesh for the optics, 270 bands, k·p interpolation between the k-points): 4.8 min on 4 vCPUs (Intel Xeon)."]}}